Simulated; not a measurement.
{"formula": "NaPdH2", "space_group": "P4/mmm", "property": "plasma frequency and Fermi velocity", "method": {"name": "r²SCAN", "program": "The DFT code and BoltzTraP2 26.3.1", "known_error": "In our tests on 28 metals, its plasma frequencies missed the measured ones by 13% in the median and were mostly too high, most of all in the magnets Fe and FeSn, at 1.7 and 2.6 times the measured."}, "notes": ["BoltzTraP2 interpolated the bands from 392 irreducible k-points. The sums over the Fermi surface are at 300 K, without spin–orbit coupling. The plasma frequency is Drude's, unscreened. All electrons are taken to have one mean free path λ, which isn't calculated. Correlations that make electrons heavier are left out."], "structure": {"cell": {"a": 3.549, "c": 3.427}, "sites": [["Na", "1a", 0, 0, 0], ["Pd", "1d", 0.5, 0.5, 0.5], ["H", "2e", 0, 0.5, 0.5]], "relaxed_in": "r²SCAN", "starting_structure": "a calculated one, made by putting other elements into a structure from the Materials Project or the Crystallography Open Database and relaxing it with the learned potential PET-OMat"}, "values": {"plasma_frequency_eV": 5.91, "rms_fermi_velocity_1e5_m_per_s": 10.7, "resistivity_times_mean_free_path_1e-16_ohm_m2": 15.6, "lowest_plasma_frequency_eV": 3.77, "highest_plasma_frequency_eV": 6.73, "resistivity_times_mean_free_path_along_best_axis_1e-16_ohm_m2": 12.6, "resistivity_times_mean_free_path_along_worst_axis_1e-16_ohm_m2": 29.3}, "ground_state": {"method": "r²SCAN", "program": "dft", "energy_above_hull_meV_per_atom": 0, "magnetic_order": "none"}, "notes_on_the_results": {"notes": ["The plasma frequency is 6.73 eV in the ab plane and 3.77 along c, with a root mean square of 5.91. On their own k-mesh, these sums have 0.13 states per eV and atom at the Fermi level.", "The resistivity times λ is 12.6 × 10⁻¹⁶ Ω m² in the ab plane and 29.3 along c, with a harmonic mean of 15.6."]}, "run_times": {"this_property": ["r²SCAN single point with band energies, 3 runs (4 atoms, 1,008 k-points): from 4 s (bands at 165 k-points) to 5 s (bands at 320 k-points) on 4 vCPUs (AMD EPYC), summing to 13 s.", "BoltzTraP2, band interpolation and Boltzmann transport, 2 runs (4 atoms, 1 band): 4 s (165 irreducible k-points) and 4 s (392 irreducible k-points) on 4 vCPUs (AMD EPYC).", "Together these used 84 vCPU-seconds."]}}